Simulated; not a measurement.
{"fragment": "Ru(CH3C(O)CHC(CH2)O)(acac)(CO)2", "formula": "RuC12H13O6", "abbreviations": {"acac": "acetylacetonate, C5H7O2"}, "face": "Ru(10-11)", "about": "Part of a network of reactions for the thermal atomic layer deposition of Ru on itself. The slab was cut from the crystal at rev-vdW-DF2's lattice (a = 2.711, c = 4.276 Å), and is 6.5 Å thick, with its lowest 50% of atoms held. In rev-vdW-DF2 its surface energy is 10% above that of the lowest face that was tried, (0001). In rev-vdW-DF2's tests of this slab with Cl, CO and an adatom, a finer k-mesh than the energies' moved an energy of adsorption by up to 0.02 eV (1.0%), a wider cell (where the site was the same) by 0.008 eV (0.4%), and more held layers by 0.09 eV (4.8%), where the percentages are of those energies' mean size.", "method": "Plane-wave PAW DFT. rev-vdW-DF2 made the structures and vibrations, from starts that learned potentials proposed, and r²SCAN+rVV10, optB88-vdW and RPBE are single points on those structures. optB88-vdW is close kin to rev-vdW-DF2, so their agreement shows little, and RPBE has no dispersion, so it binds large fragments too weakly. A star marks what is adsorbed. Each fragment is alone in its cell on a clean face, where a film that grows is crowded and rough. Energies are electronic, with no zero-point energy unless they say so. The slab is Ru96, with its lowest 48 atoms held, in a cell of 1.59 nm² by 27.5 Å, with a dipole correction. Its k-mesh is 2×2 shifted for structures and 2×2 shifted for energies, which are extrapolated from a Gaussian smearing of 0.2 eV. Each energy had a search for lower electronic states. rev-vdW-DF2's also tested for a magnet, and the other methods have spin only where it found one. Free molecules and solids were relaxed in rev-vdW-DF2 too, in cells and meshes of their own, and each method has one cutoff for them and the slab. Atoms count as bonded within 1.22 times the sum of their covalent radii plus 0.1 Å, and hollows of different stacking aren't told apart. Wavenumbers are with the slab held still, so by the reduced mass the stretch of a bond to one of its atoms is too low, by up to about half where that atom is much the lighter.", "search": "The learned potential PET-MAD relaxed 112 starts, which were made by docking it at random sites. It then tried 96 changes to the lowest. Another learned potential relaxed 144 more starts. DFT relaxed 4 of the proposed structures.", "known_errors": ["Against 9 binding energies of H, O and small molecules on Ru, Rh and Ir, derived from measurements, the mean absolute error was 0.33 eV (29% of the mean size) in rev-vdW-DF2, 0.49 (43%) in r²SCAN+rVV10, 0.33 (29%) in optB88-vdW and 0.29 (25%) in RPBE. In rev-vdW-DF2, all of them were too strong. RPBE's error is mostly that of NH₃ and two alkanes, which it binds too weakly or not at all. In rev-vdW-DF2, 7 differences between them of over 0.2 eV (0.61 on average) were 25% off, and 100% had the right sign. So rev-vdW-DF2 missed our pass mark (0.2 eV and 25%, with differences under 50% off and 85% right in sign). Trends between faces are barely tested. No measured case had a halogen, a precursor or a large ligand, or was on Mo or a compound.", "In all 26 whole reactions that were checked against tabulated enthalpies (of metal halides, carbonyls and RuO₄), all four methods put the way from the gaseous precursor to the film too far uphill, by a mean 1.6 to 1.9 eV a molecule (47% to 57% of the mean size). Their spread doesn't show this error, and how it's shared among the steps is unknown.", "A random 75 early fragments were searched again, about three times as hard and from another seed. In rev-vdW-DF2 that found a state over 0.1 eV lower (3% of a mean formation energy) in 6 of them, by at most 0.8 eV. The larger ones among them had had about 50 to 65 starts on PET-MAD, where later ones have 112."], "first_starts_that_became_something_else_on_PET-MAD": {"Ru(CH3C(O)CHC(CH2)O)(acac)(CO)* + CO*": 14, "Ru(acac)(CO)2* + CH3C(O)CHC(CH2)O*": 4, "Ru(CH3C(O)CC(CH2)O)(acac)(CO)2* + H*": 4, "Ru(CH3C(O)CHC(CH3)OCO)(CH3C(O)CHC(CH2)O)(CO)*": 3, "others": 16}, "formation_energy_eV": {"reaction": "Ru(solid) + 12 CH4(g) + 6 H2O(g) → Ru(CH3C(O)CHC(CH2)O)(acac)(CO)2* + 23.5 H2(g)", "rev-vdW-DF2": 9.63, "r²SCAN+rVV10": 10.59, "optB88-vdW": 9.22, "RPBE": 15.34, "range": "6.12 eV, 55% of their mean size (1.37 eV without RPBE)", "signs": "agree"}, "in_rev-vdW-DF2": {"bonded": "Ru to 4 Ru; C to 1 Ru (×5); O to 1 Ru (×4); C to 2 Ru", "bonds_to_the_slab_Å": {"Ru1–Ru(s)": [2.66, 2.71, 2.73, 2.74], "C2–Ru(s)": [2.18], "C5–Ru(s)": [2.54], "O6–Ru(s)": [2.06], "C7–Ru(s)": [2.2], "C9–Ru(s)": [2.35], "O14–Ru(s)": [2.07], "O20–Ru(s)": [2.18], "C29–Ru(s)": [2.03, 2.36], "O30–Ru(s)": [2.31], "C31–Ru(s)": [1.98]}, "own_bonds_Å": {"C2–C5": 1.46, "C5–O6": 1.32, "C5–C7": 1.47, "C7–C9": 1.44, "C9–C10": 1.51, "Ru1–O14": 2.27, "C9–O14": 1.36, "C15–C19": 1.49, "Ru1–O20": 2.09, "C19–O20": 1.3, "C19–C21": 1.39, "C21–C23": 1.41, "C23–C24": 1.51, "Ru1–O28": 2.09, "C23–O28": 1.28, "Ru1–C29": 1.99, "C29–O30": 1.23, "Ru1–C31": 2.09, "C31–O32": 1.19}, "bader_charge_e": -1.69, "bader_charges_e": {"Ru1": 0.84, "C2": -0.2, "C5": 0.62, "O6": -1.04, "C7": -0.12, "C9": 0.5, "C10": 0.03, "O14": -1.02, "C15": 0.01, "C19": 0.67, "O20": -1.1, "C21": -0.03, "C23": 0.78, "C24": 0.02, "O28": -1.08, "C29": 0.52, "O30": -1.09, "C31": 0.71, "O32": -1.11}, "work_function_eV": {"clean": 5.2, "with_it": 4.21}, "d_band_centre_of_the_bonded_atoms_when_clean_eV": -1.38, "largest_move_of_a_slab_atom_Å": 0.16, "wavenumbers_cm-1": "38 49 56 64 77 80 97 106 124 129 135 143 160 168 181 187 197 205 223 229 233 257 259 265 289 326 342 354 359 374 399 418 421 427 436 461 467 488 523 526 555 580 602 620 637 663 673 778 788 839 875 922 940 947 976 992 998 1005 1007 1012 1015 1108 1184 1188 1250 1255 1291 1343 1344 1346 1352 1356 1399 1402 1412 1414 1424 1427 1429 1489 1498 1537 1730 2708 2900 2919 2952 2954 2997 3016 3036 3042 3046 3050 3055 3113", "poses_and_their_eV_above_it_on_the_structures_mesh": [["Ru to 4 Ru; C to 1 Ru (×5); O to 1 Ru (×4); C to 2 Ru", 0.0], ["Ru to 4 Ru; C to 1 Ru (×5); O to 1 Ru (×3); H to 1 Ru", 0.09], ["Ru to 4 Ru; C to 1 Ru (×5); O to 1 Ru (×3)", 0.35], ["Ru to 2 Ru; C to 1 Ru (×6); O to 1 Ru (×3); O to 2 Ru; C to 2 Ru", 0.53]], "structure_Å": "Ru1 0.00 0.00 1.81; C2 -0.10 6.79 1.80; H3 -1.07 7.31 2.03; H4 0.73 7.24 2.36; C5 -0.24 5.35 1.86; O6 -1.43 4.79 1.69; C7 0.93 4.52 2.18; H8 1.75 5.07 2.66; C9 1.05 3.09 2.23; C10 2.21 2.51 3.00; H11 1.85 2.26 4.02; H12 2.58 1.59 2.54; H13 3.04 3.23 3.07; O14 -0.02 2.26 2.06; C15 -4.14 0.20 3.31; H16 -4.52 -0.64 2.70; H17 -4.59 0.17 4.31; H18 -4.45 1.12 2.79; C19 -2.65 0.13 3.36; O20 -2.03 0.24 2.22; C21 -1.97 -0.04 4.57; H22 -2.59 -0.09 5.46; C23 -0.58 -0.21 4.76; C24 -0.07 -0.45 6.15; H25 -0.81 -0.22 6.92; H26 0.21 -1.52 6.24; H27 0.85 0.13 6.33; O28 0.33 -0.20 3.86; C29 1.85 -0.68 1.58; O30 2.64 -1.41 2.18; C31 -0.48 -2.03 1.77; O32 -0.84 -2.72 2.67; Ru(s) 1.78 0.23 -0.23; Ru(s) -0.04 -1.91 -0.16; Ru(s) -0.24 1.96 0.03; Ru(s) -2.10 -0.16 0.08; Ru(s) 0.59 6.53 -0.25; Ru(s) -1.17 4.41 -0.31; Ru(s) 1.54 4.01 0.12; Ru(s) 2.65 -2.28 0.04"}, "run_times": ["a search for a fragment's poses with the learned potential PET-MAD (128 atoms): 1,121 s on 16 vCPUs (AMD EPYC).", "relaxations with a learned potential, and not DFT (128 atoms): 36 s on one shared H100.", "rev-vdW-DF2 relaxation of a slab, 5 runs (96 to 128 atoms): 107 to 950 s each on 16 vCPUs (AMD EPYC, Intel Xeon).", "rev-vdW-DF2 single point on a slab, with a search for lower electronic states, 4 runs (96 to 128 atoms): 41 to 1,017 s each on 16 vCPUs (AMD EPYC, Intel Xeon).", "r²SCAN+rVV10 single point on a slab, with a search for lower electronic states, 2 runs (96 to 128 atoms): 284 to 342 s each on 16 vCPUs (AMD EPYC).", "optB88-vdW single point on a slab, with a search for lower electronic states, 2 runs (96 to 128 atoms): 58 to 99 s each on 16 vCPUs (AMD EPYC).", "RPBE single point on a slab, with a search for lower electronic states, 2 runs (96 to 128 atoms): 48 to 166 s each on 16 vCPUs (AMD EPYC, Intel Xeon).", "rev-vdW-DF2 force constants of an adsorbate by finite differences in the DFT code, 6 runs (128 atoms): 1,629 to 3,878 s each on 16 vCPUs (AMD EPYC, Intel Xeon)."]}